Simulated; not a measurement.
{"material": "α-FeSi₂ on 4H-SiC(000-1)", "family": "contacts to silicon carbide", "design": {"semiconductor": "4H-SiC", "face": "(000-1)", "contact": "alpha-FeSi2"}, "name": "α-FeSi₂ on 4H-SiC(000-1)", "semiconductor": "4H-SiC", "semiconductor_face": "(000-1)", "contact": "alpha-FeSi2", "contact_structure": "tetragonal", "contact_space_group": "P4/mmm", "spin": "none, so any magnetic order is left out", "terminating_element": null, "segregated_element": null, "method": "Periodic cells of alternating semiconductor and contact, each with two interfaces and its own orientation of the contact, which takes the strain. The learned potential PET-MAD chose each cell's endings and arrangement. Our DFT code then relaxed all but the semiconductor's middle in r²SCAN (PAW, 480 eV). A barrier joins r²SCAN's Fermi level to the bulk's HSE06 band edges through the electrostatic potential in that middle, with spin–orbit coupling in the valence edge. It is the named face's, and the interface energy is the mean of that face's and the opposite one's. The interface energy is against the bulk semiconductor and the strained contact, whose strain energy is the learned potential's, at the chemical potentials given, which are in the middle of any range that is left free, and against the pure element for any added atoms. That with no reservoir has each cell at the potentials that favour it least, of those that the two crystals allow. A relaxation has settled once its forces are under 0.12 eV/Å and the next step promises under 0.03 eV, or once they are under 0.35 eV/Å and two steps have gained under 0.03 eV.", "check_against_measurements": {"summary": "This method failed its comparison with measurements on such contacts. Against 8 published barriers of cleanly laid or reacted contacts on bare 6H-SiC, it was 0.39 eV off (root mean square), and 0.18 eV too high on average. Seven more, on oxygen-covered 3C-SiC, were 0.71 eV too low. Over all 15, the difference between two contacts was 0.51 eV off, which is worse than the 0.41 eV of predicting none, and had the right sign in only 12 of 23 pairs that differ by 0.2 eV or more. Most compounds, and interface energies, are unchecked. The calculated gaps are 0.11 to 0.14 eV under the measured ones in Hara's thesis (Kyoto University). So these values are this method's, and aren't known to be a real contact's.", "properties": {}}, "notes": ["on this polar face the barrier is rough, as the potential's slope in the semiconductor's middle is followed in a straight line to the face", "every interface is clean and at 0 K; the search lets the outer 3 to 4 Å of each crystal mix, which for a reactive metal can take up most or all of the contact, as that may be only 11 Å thick", "the search is short and can miss the lowest arrangement, and the barriers have no image lowering or band bending", "the k-mesh is shifted to leave out the zone's centre, so states at a band's very edge aren't sampled; a negative barrier means that the Fermi level lies in the band, and its size is rough", "VASP supplied the band edges' small steps from the k-mesh to the true extrema, and the spin–orbit shift", "the search could add or remove outer atoms, so the element that meets the contact needn't be the one that usually ends this face"], "electron_barrier_eV": 1.14, "hole_barrier_eV": 2.0, "hse06_band_gap_eV": 3.14, "interface_energy_J_per_m2": 1.33, "interface_energy_with_no_reservoir_J_per_m2": 1.43, "values_are": "means over the cells", "cells_without_a_result": 0, "barrier_standard_error_eV": 0.19, "barrier_standard_error_is": "from the 0.27 eV by which such a contact's cells usually scatter", "chemical_potentials_against_the_elements_eV": {"Si": -0.16, "C": -0.55, "Fe": -0.32}, "cells": [{"contact_face": "(001)", "contact_strains_percent": [0.3, -0.7], "area_angstrom2": 57.4, "formula": "C56Fe24Si102", "electron_barrier_eV": 1.0, "hole_barrier_eV": 2.14, "interface_energy_J_per_m2": 1.12, "rough_electron_barrier_at_the_opposite_face_eV": 1.52, "k_mesh": [6, 4, 1], "largest_force_eV_per_angstrom": 0.09, "relaxation_settled": true, "thickest_mixed_layer_angstrom": 0.0, "contact_atoms": 63, "contact_atoms_over_3.6_angstrom_from_the_semiconductors": 40, "structure_from_the_learned_potential": {"lattice_angstrom": [[4.614, 2.664, 0.0], [-7.689, 7.991, 0.0], [-1.867, 3.114, 35.46]], "species": ["Si", "Si", "Si", "Si", "Si", "Si", "Si", "Si", "Fe", "Fe", "Fe", "Fe", "Fe", "Fe", "Fe", "Fe", "Si", "Si", "Si", "Si", "Si", "Si", "Si", "Si", "Si", "Si", "Si", "Si", "Si", "Si", "C", "C", "C", "C", "C", "C", "C", "Si", "Si", "Si", "Si", "Si", "Si", "Si", "C", "C", "C", "C", "C", "C", "C", "Si", "Si", "Si", "Si", "Si", "Si", "Si", "C", "C", "C", "C", "C", "C", "C", "Si", "Si", "Si", "Si", "Si", "Si", "Si", "C", "C", "C", "C", "C", "C", "C", "Si", "Si", "Si", "Si", "Si", "Si", "Si", "C", "C", "C", "C", "C", "C", "C", "Si", "Si", "Si", "Si", "Si", "Si", "Si", "C", "C", "C", "C", "C", "C", "C", "Si", "Si", "Si", "Si", "Si", "Si", "Si", "C", "C", "C", "C", "C", "C", "C", "Si", "Si", "Si", "Si", "Si", "Si", "Si", "C", "C", "C", "C", "C", "C", "C", "Si", "Si", "Si", "Si", "Si", "Si", "Si", "Fe", "Fe", "Fe", "Fe", "Fe", "Fe", "Fe", "Fe", "Si", "Si", "Si", "Si", "Si", "Si", "Si", "Si", "Si", "Si", "Si", "Si", "Si", "Si", "Si", "Si", "Fe", "Fe", "Fe", "Fe", "Fe", "Fe", "Fe", "Fe", "Si", "Si", "Si", "Si", "Si", "Si", "Si", "Si"], "cartesian_positions_angstrom": [[1.59, 2.7, -15.566], [0.241, 5.035, -15.523], [-4.752, 8.356, -15.521], [-2.444, 9.675, -15.502], [-2.076, 3.71, -15.503], [-1.098, 7.353, -15.47], [-3.414, 6.038, -15.47], [-0.724, 1.365, -15.473], [1.142, 0.866, -14.25], [-0.224, 3.233, -14.25], [3.392, 2.165, -14.23], [2.026, 4.532, -14.228], [-5.232, 6.531, -14.112], [-1.581, 5.534, -14.111], [-3.897, 4.198, -14.11], [-2.933, 7.857, -14.11], [1.555, 2.681, -12.813], [-2.601, 9.994, -12.747], [-1.879, 3.424, -12.748], [-4.752, 8.363, -12.732], [0.244, 5.035, -12.73], [-3.332, 5.919, -12.689], [-1.164, 7.487, -12.688], [1.534, 2.663, -10.445], [-1.562, 2.756, -10.43], [-7.624, 7.927, -10.428], [-4.625, 8.027, -10.378], [0.025, 5.303, -10.376], [-3.105, 5.396, -10.366], [-1.494, 7.934, -10.364], [3.106, 3.571, -9.892], [1.531, 0.902, -9.764], [0.007, 3.541, -9.764], [-3.051, 8.839, -9.753], [-3.099, 3.595, -9.753], [-4.637, 6.249, -9.734], [-1.522, 6.18, -9.734], [3.086, 3.56, -7.929], [1.534, 0.896, -7.875], [0.002, 3.547, -7.875], [-3.068, 8.87, -7.862], [-3.081, 3.566, -7.862], [-4.622, 6.228, -7.847], [-1.534, 6.205, -7.847], [3.078, 1.787, -7.279], [1.546, 4.44, -7.279], [-0.005, 1.775, -7.265], [-1.533, 4.432, -7.242], [-6.158, 7.114, -7.242], [-3.074, 7.099, -7.238], [-0.005, 7.11, -7.239], [-0.003, 1.776, -5.361], [-6.153, 7.109, -5.347], [-4.614, 9.775, -5.365], [-0.0, 7.106, -5.344], [-3.075, 7.105, -5.344], [1.543, 4.439, -5.364], [-1.535, 4.438, -5.347], [1.538, 0.894, -4.728], [-4.615, 6.218, -4.719], [-3.079, 8.884, -4.724], [-3.075, 3.549, -4.724], [-1.538, 6.215, -4.719], [3.076, 3.554, -4.727], [0.004, 3.551, -4.728], [1.538, 0.888, -2.832], [-4.614, 6.215, -2.832], [-3.076, 8.879, -2.832], [-3.076, 3.552, -2.832], [-1.538, 6.215, -2.832], [3.076, 3.552, -2.832], [0.0, 3.552, -2.832], [-4.614, 7.991, -2.209], [-3.076, 5.327, -2.209], [-1.538, 7.991, -2.209], [-1.538, 2.664, -2.209], [0.0, 5.327, -2.209], [0.0, 0.0, -2.209], [1.538, 2.664, -2.209], [-4.614, 7.991, -0.315], [-3.076, 5.327, -0.315], [-1.538, 7.991, -0.315], [-1.538, 2.664, -0.315], [0.0, 5.327, -0.315], [0.0, 0.0, -0.315], [1.538, 2.664, -0.315], [1.538, 0.888, 0.315], [-4.614, 6.215, 0.315], [-3.076, 8.879, 0.315], [-3.076, 3.552, 0.315], [-1.538, 6.215, 0.315], [3.076, 3.552, 0.315], [0.0, 3.552, 0.315], [1.538, 0.888, 2.203], [-4.614, 6.215, 2.203], [-3.076, 8.879, 2.203], [-3.076, 3.552, 2.203], [-1.538, 6.215, 2.203], [3.076, 3.552, 2.203], [0.0, 3.552, 2.203], [0.0, 1.776, 2.826], [-6.152, 7.103, 2.826], [-4.614, 9.767, 2.826], [0.0, 7.103, 2.826], [-3.076, 7.103, 2.826], [1.538, 4.44, 2.826], [-1.538, 4.44, 2.826], [-0.006, 1.783, 4.719], [-6.142, 7.108, 4.723], [-4.614, 9.766, 4.713], [0.003, 7.094, 4.719], [-3.076, 7.103, 4.713], [1.538, 4.432, 4.715], [-1.544, 4.443, 4.715], [1.531, 0.902, 5.369], [-4.604, 6.202, 5.371], [-3.068, 8.883, 5.337], [-3.069, 3.536, 5.356], [-1.546, 6.222, 5.351], [3.078, 3.54, 5.351], [-0.01, 3.564, 5.355], [-3.052, 8.89, 7.204], [-1.554, 6.23, 7.231], [3.082, 3.525, 7.232], [-0.03, 3.586, 7.24], [-3.059, 3.505, 7.24], [1.505, 0.926, 7.261], [-4.594, 6.165, 7.263], [-4.605, 7.995, 7.77], [-1.498, 2.601, 7.869], [-0.032, 5.388, 7.87], [1.503, 2.738, 7.885], [-3.026, 5.257, 7.884], [-1.551, 8.008, 7.894], [-3.065, 10.63, 7.893], [-4.613, 7.999, 9.558], [1.279, 3.148, 9.743], [-0.202, 5.702, 9.744], [-2.783, 4.856, 9.744], [-1.309, 2.297, 9.743], [-3.01, 10.541, 9.802], [-1.6, 8.096, 9.803], [1.545, 5.325, 11.103], [-0.763, 3.998, 11.105], [-5.797, 7.303, 11.171], [-3.421, 8.677, 11.176], [0.535, 1.672, 11.206], [-4.434, 4.948, 11.208], [2.909, 3.042, 11.221], [-2.059, 6.321, 11.223], [-3.925, 6.811, 12.463], [-5.289, 9.174, 12.463], [1.05, 3.525, 12.5], [-2.572, 4.469, 12.5], [-0.272, 5.82, 12.525], [-1.244, 2.176, 12.525], [-2.966, 10.485, 12.553], [-1.629, 8.168, 12.554], [-0.275, 5.809, 14.86], [-1.627, 8.151, 14.871], [-2.97, 10.478, 14.87], [-1.242, 2.158, 14.86], [-2.582, 4.478, 14.848], [-3.935, 6.82, 14.83], [-5.278, 9.147, 14.83], [1.064, 3.489, 14.849], [-4.411, 4.99, 16.228], [-5.758, 7.323, 16.241], [0.588, 1.654, 16.239], [-0.76, 3.982, 16.239], [-2.111, 6.317, 16.23], [-3.458, 8.651, 16.241], [2.892, 2.984, 16.237], [1.55, 5.317, 16.236], [-0.28, 5.824, 17.589], [-1.63, 8.161, 17.606], [-2.971, 10.484, 17.633], [-1.235, 2.147, 17.62], [-2.588, 4.488, 17.631], [-3.937, 6.827, 17.618], [-5.278, 9.151, 17.634], [1.073, 3.481, 17.61]]}, "structure_relaxed_in_r2scan": {"lattice_angstrom": [[4.614, 2.664, 0.0], [-7.689, 7.991, 0.0], [-1.87, 3.127, 35.512]], "species": ["Si", "Si", "Si", "Si", "Si", "Si", "Si", "Si", "Fe", "Fe", "Fe", "Fe", "Fe", "Fe", "Fe", "Fe", "Si", "Si", "Si", "Si", "Si", "Si", "Si", "Si", "Si", "Si", "Si", "Si", "Si", "Si", "C", "C", "C", "C", "C", "C", "C", "Si", "Si", "Si", "Si", "Si", "Si", "Si", "C", "C", "C", "C", "C", "C", "C", "Si", "Si", "Si", "Si", "Si", "Si", "Si", "C", "C", "C", "C", "C", "C", "C", "Si", "Si", "Si", "Si", "Si", "Si", "Si", "C", "C", "C", "C", "C", "C", "C", "Si", "Si", "Si", "Si", "Si", "Si", "Si", "C", "C", "C", "C", "C", "C", "C", "Si", "Si", "Si", "Si", "Si", "Si", "Si", "C", "C", "C", "C", "C", "C", "C", "Si", "Si", "Si", "Si", "Si", "Si", "Si", "C", "C", "C", "C", "C", "C", "C", "Si", "Si", "Si", "Si", "Si", "Si", "Si", "C", "C", "C", "C", "C", "C", "C", "Si", "Si", "Si", "Si", "Si", "Si", "Si", "Fe", "Fe", "Fe", "Fe", "Fe", "Fe", "Fe", "Fe", "Si", "Si", "Si", "Si", "Si", "Si", "Si", "Si", "Si", "Si", "Si", "Si", "Si", "Si", "Si", "Si", "Fe", "Fe", "Fe", "Fe", "Fe", "Fe", "Fe", "Fe", "Si", "Si", "Si", "Si", "Si", "Si", "Si", "Si"], "cartesian_positions_angstrom": [[1.587, 2.698, -15.566], [0.249, 5.037, -15.524], [-4.746, 8.358, -15.524], [-2.445, 9.686, -15.505], [-2.065, 3.702, -15.507], [-1.094, 7.36, -15.479], [-3.406, 6.035, -15.48], [-0.717, 1.369, -15.471], [1.157, 0.866, -14.247], [-0.214, 3.242, -14.246], [3.39, 2.166, -14.234], [2.029, 4.524, -14.233], [-5.222, 6.527, -14.11], [-1.576, 5.542, -14.112], [-3.878, 4.191, -14.1], [-2.928, 7.872, -14.1], [1.55, 2.675, -12.809], [-2.601, 9.981, -12.755], [-1.888, 3.42, -12.756], [-4.756, 8.348, -12.74], [0.233, 5.034, -12.74], [-3.338, 5.926, -12.697], [-1.156, 7.471, -12.696], [1.527, 2.661, -10.443], [-1.566, 2.762, -10.439], [-7.621, 7.924, -10.44], [-4.63, 8.032, -10.381], [0.023, 5.298, -10.382], [-3.11, 5.409, -10.371], [-1.488, 7.926, -10.371], [3.103, 3.57, -9.891], [1.531, 0.902, -9.746], [0.005, 3.543, -9.747], [-3.05, 8.835, -9.749], [-3.105, 3.602, -9.749], [-4.642, 6.253, -9.721], [-1.522, 6.177, -9.721], [3.089, 3.563, -7.938], [1.529, 0.894, -7.874], [-0.002, 3.545, -7.875], [-3.068, 8.864, -7.868], [-3.087, 3.57, -7.868], [-4.628, 6.229, -7.848], [-1.535, 6.2, -7.848], [3.079, 1.786, -7.274], [1.545, 4.441, -7.274], [-0.005, 1.775, -7.249], [-1.537, 4.43, -7.229], [-6.161, 7.112, -7.229], [-3.075, 7.096, -7.228], [-0.008, 7.111, -7.228], [-0.005, 1.774, -5.36], [-6.156, 7.108, -5.347], [-4.614, 9.774, -5.368], [-0.002, 7.105, -5.344], [-3.076, 7.103, -5.344], [1.543, 4.438, -5.368], [-1.537, 4.435, -5.347], [1.538, 0.894, -4.721], [-4.616, 6.218, -4.712], [-3.08, 8.882, -4.718], [-3.077, 3.548, -4.718], [-1.539, 6.213, -4.712], [3.075, 3.552, -4.721], [0.004, 3.551, -4.721], [1.538, 0.888, -2.832], [-4.614, 6.215, -2.832], [-3.076, 8.879, -2.832], [-3.076, 3.552, -2.832], [-1.538, 6.215, -2.832], [3.076, 3.552, -2.832], [0.0, 3.552, -2.832], [-4.614, 7.991, -2.209], [-3.076, 5.327, -2.209], [-1.538, 7.991, -2.209], [-1.538, 2.664, -2.209], [0.0, 5.327, -2.209], [0.0, 0.0, -2.209], [1.538, 2.664, -2.209], [-4.614, 7.991, -0.315], [-3.076, 5.327, -0.315], [-1.538, 7.991, -0.315], [-1.538, 2.664, -0.315], [0.0, 5.327, -0.315], [0.0, 0.0, -0.315], [1.538, 2.664, -0.315], [1.538, 0.888, 0.315], [-4.614, 6.215, 0.315], [-3.076, 8.879, 0.315], [-3.076, 3.552, 0.315], [-1.538, 6.215, 0.315], [3.076, 3.552, 0.315], [0.0, 3.552, 0.315], [1.538, 0.888, 2.203], [-4.614, 6.215, 2.203], [-3.076, 8.879, 2.203], [-3.076, 3.552, 2.203], [-1.538, 6.215, 2.203], [3.076, 3.552, 2.203], [0.0, 3.552, 2.203], [0.0, 1.776, 2.826], [-6.152, 7.103, 2.826], [-4.614, 9.767, 2.826], [0.0, 7.103, 2.826], [-3.076, 7.103, 2.826], [1.538, 4.44, 2.826], [-1.538, 4.44, 2.826], [-0.006, 1.781, 4.721], [-6.145, 7.106, 4.728], [-4.614, 9.765, 4.715], [0.002, 7.094, 4.721], [-3.076, 7.102, 4.715], [1.537, 4.43, 4.715], [-1.545, 4.442, 4.715], [1.532, 0.902, 5.367], [-4.603, 6.201, 5.366], [-3.071, 8.88, 5.333], [-3.069, 3.532, 5.346], [-1.548, 6.221, 5.342], [3.077, 3.538, 5.342], [-0.012, 3.565, 5.346], [-3.055, 8.888, 7.207], [-1.557, 6.226, 7.228], [3.078, 3.525, 7.227], [-0.031, 3.583, 7.234], [-3.062, 3.505, 7.234], [1.499, 0.921, 7.266], [-4.602, 6.161, 7.265], [-4.609, 7.991, 7.775], [-1.502, 2.598, 7.857], [-0.036, 5.387, 7.858], [1.498, 2.738, 7.88], [-3.03, 5.252, 7.88], [-1.558, 8.001, 7.88], [-3.075, 10.628, 7.88], [-4.602, 7.994, 9.574], [1.269, 3.166, 9.75], [-0.198, 5.7, 9.744], [-2.773, 4.837, 9.749], [-1.311, 2.298, 9.743], [-3.017, 10.549, 9.798], [-1.596, 8.089, 9.798], [1.552, 5.332, 11.101], [-0.754, 3.997, 11.099], [-5.797, 7.302, 11.174], [-3.411, 8.681, 11.18], [0.536, 1.679, 11.222], [-4.425, 4.944, 11.222], [2.911, 3.052, 11.226], [-2.049, 6.314, 11.224], [-3.923, 6.813, 12.48], [-5.284, 9.17, 12.48], [1.058, 3.517, 12.512], [-2.572, 4.478, 12.513], [-0.266, 5.812, 12.53], [-1.246, 2.184, 12.532], [-2.967, 10.488, 12.549], [-1.624, 8.161, 12.548], [-0.274, 5.818, 14.867], [-1.625, 8.159, 14.877], [-2.967, 10.484, 14.878], [-1.242, 2.167, 14.87], [-2.583, 4.49, 14.86], [-3.934, 6.83, 14.842], [-5.275, 9.153, 14.843], [1.066, 3.497, 14.86], [-4.411, 4.997, 16.25], [-5.757, 7.329, 16.261], [0.59, 1.661, 16.257], [-0.758, 3.99, 16.26], [-2.109, 6.327, 16.249], [-3.454, 8.658, 16.26], [2.895, 2.992, 16.256], [1.551, 5.323, 16.26], [-0.281, 5.829, 17.629], [-1.628, 8.162, 17.646], [-2.97, 10.489, 17.67], [-1.237, 2.158, 17.658], [-2.586, 4.494, 17.672], [-3.931, 6.824, 17.656], [-5.275, 9.154, 17.67], [1.072, 3.488, 17.647]]}}, {"contact_face": "(001)", "contact_strains_percent": [-0.7, -4.5], "area_angstrom2": 41.0, "formula": "C40Fe20Si75", "electron_barrier_eV": 1.28, "hole_barrier_eV": 1.85, "interface_energy_J_per_m2": 1.54, "rough_electron_barrier_at_the_opposite_face_eV": 0.66, "k_mesh": [6, 4, 1], "largest_force_eV_per_angstrom": 0.057, "relaxation_settled": true, "thickest_mixed_layer_angstrom": 0.0, "contact_atoms": 50, "contact_atoms_over_3.6_angstrom_from_the_semiconductors": 30, "structure_from_the_learned_potential": {"lattice_angstrom": [[4.614, 2.664, 0.0], [-6.152, 5.327, 0.0], [0.711, -1.98, 35.951]], "species": ["Si", "Si", "Si", "Si", "Si", "Si", "Fe", "Fe", "Fe", "Fe", "Fe", "Fe", "Si", "Si", "Si", "Si", "Si", "Si", "Fe", "Fe", "Si", "Si", "Si", "Si", "Si", "C", "C", "C", "C", "C", "Si", "Si", "Si", "Si", "Si", "C", "C", "C", "C", "C", "Si", "Si", "Si", "Si", "Si", "C", "C", "C", "C", "C", "Si", "Si", "Si", "Si", "Si", "C", "C", "C", "C", "C", "Si", "Si", "Si", "Si", "Si", "C", "C", "C", "C", "C", "Si", "Si", "Si", "Si", "Si", "C", "C", "C", "C", "C", "Si", "Si", "Si", "Si", "Si", "C", "C", "C", "C", "C", "Si", "Si", "Si", "Si", "Si", "C", "C", "C", "C", "C", "Si", "Si", "Si", "Si", "Si", "Fe", "Fe", "Fe", "Fe", "Fe", "Fe", "Si", "Si", "Si", "Si", "Si", "Si", "Si", "Si", "Si", "Si", "Si", "Si", "Fe", "Fe", "Fe", "Fe", "Fe", "Fe", "Si", "Si", "Si", "Si", "Si", "Si"], "cartesian_positions_angstrom": [[-0.962, 2.4, -15.929], [0.059, 5.958, -15.928], [1.368, 3.741, -15.923], [-2.228, 4.642, -15.923], [-5.841, 5.507, -15.916], [-3.503, 6.856, -15.908], [0.835, 1.968, -14.562], [-4.032, 5.069, -14.563], [-0.431, 4.174, -14.545], [-2.754, 2.87, -14.544], [3.142, 3.316, -14.505], [-1.71, 6.392, -14.503], [1.326, 3.734, -13.105], [-2.256, 4.609, -13.102], [-3.55, 6.831, -13.097], [-5.784, 5.542, -13.077], [-0.959, 2.452, -13.064], [0.103, 5.936, -13.063], [3.102, 3.346, -11.805], [-1.706, 6.344, -11.805], [-0.017, 5.355, -10.451], [-1.526, 2.642, -10.45], [1.545, 2.666, -10.348], [-3.073, 5.338, -10.348], [-6.106, 5.357, -10.271], [-0.009, 3.564, -9.845], [-3.074, 3.544, -9.844], [-4.594, 6.231, -9.741], [3.086, 3.57, -9.7], [-1.52, 6.222, -9.698], [-0.007, 3.558, -7.903], [-3.076, 3.546, -7.902], [-4.604, 6.224, -7.839], [-1.539, 6.215, -7.835], [3.074, 3.554, -7.836], [1.528, 4.443, -7.272], [-1.542, 4.433, -7.271], [-4.605, 4.438, -7.26], [0.001, 1.788, -7.26], [-3.072, 7.108, -7.234], [0.002, 1.784, -5.35], [-4.608, 4.44, -5.35], [-3.075, 7.106, -5.337], [1.532, 4.444, -5.357], [-1.539, 4.434, -5.357], [1.536, 0.888, -4.726], [-3.074, 3.551, -4.727], [-1.534, 6.213, -4.73], [3.074, 3.558, -4.73], [-0.0, 3.555, -4.728], [1.538, 0.888, -2.832], [-3.076, 3.552, -2.832], [-1.538, 6.215, -2.832], [3.076, 3.552, -2.832], [0.0, 3.552, -2.832], [-3.076, 5.327, -2.209], [-1.538, 2.664, -2.209], [0.0, 5.327, -2.209], [0.0, 0.0, -2.209], [1.538, 2.664, -2.209], [-3.076, 5.327, -0.315], [-1.538, 2.664, -0.315], [0.0, 5.327, -0.315], [0.0, 0.0, -0.315], [1.538, 2.664, -0.315], [1.538, 0.888, 0.315], [-3.076, 3.552, 0.315], [-1.538, 6.215, 0.315], [3.076, 3.552, 0.315], [0.0, 3.552, 0.315], [1.538, 0.888, 2.203], [-3.076, 3.552, 2.203], [-1.538, 6.215, 2.203], [3.076, 3.552, 2.203], [0.0, 3.552, 2.203], [0.0, 1.776, 2.826], [-4.614, 4.44, 2.826], [-3.076, 7.103, 2.826], [1.538, 4.44, 2.826], [-1.538, 4.44, 2.826], [0.001, 1.783, 4.73], [-4.613, 4.436, 4.709], [-3.079, 7.106, 4.709], [1.531, 4.435, 4.717], [-1.531, 4.436, 4.73], [1.544, 0.878, 5.344], [-3.076, 3.542, 5.339], [-1.543, 6.225, 5.343], [3.068, 3.555, 5.339], [0.007, 3.556, 5.412], [-3.075, 3.532, 7.213], [3.062, 3.558, 7.213], [-1.56, 6.24, 7.221], [-4.601, 6.18, 7.222], [0.011, 3.555, 7.346], [-0.026, 0.052, 7.842], [-3.042, 5.275, 7.842], [-1.549, 2.654, 7.876], [1.588, 2.597, 7.884], [-0.03, 5.399, 7.884], [-0.187, 0.36, 9.711], [-2.855, 4.984, 9.711], [-0.278, 5.861, 9.725], [1.865, 2.149, 9.727], [-1.547, 2.656, 9.776], [-4.602, 5.33, 11.072], [-2.297, 6.667, 11.074], [0.231, 2.2, 11.202], [-1.054, 4.427, 11.202], [-3.288, 3.137, 11.221], [2.611, 3.575, 11.221], [0.778, 4.0, 12.491], [2.067, 1.77, 12.506], [-0.509, 6.233, 12.506], [-0.235, 0.441, 12.535], [-2.812, 4.903, 12.537], [-1.523, 2.672, 12.599], [-1.526, 2.658, 14.907], [-2.809, 4.88, 14.878], [2.064, 1.766, 14.863], [0.78, 3.989, 14.86], [-0.501, 6.21, 14.864], [-0.241, 0.434, 14.877], [-1.012, 4.437, 16.286], [-2.294, 6.653, 16.278], [2.573, 3.543, 16.284], [-3.324, 3.103, 16.29], [-4.601, 5.322, 16.282], [0.272, 2.214, 16.286], [-1.524, 2.66, 17.686], [-2.805, 4.881, 17.692], [2.066, 1.77, 17.687], [0.781, 3.99, 17.685], [-0.504, 6.212, 17.69], [-0.245, 0.439, 17.684]]}, "structure_relaxed_in_r2scan": {"lattice_angstrom": [[4.614, 2.664, 0.0], [-6.152, 5.327, 0.0], [0.728, -1.955, 35.966]], "species": ["Si", "Si", "Si", "Si", "Si", "Si", "Fe", "Fe", "Fe", "Fe", "Fe", "Fe", "Si", "Si", "Si", "Si", "Si", "Si", "Fe", "Fe", "Si", "Si", "Si", "Si", "Si", "C", "C", "C", "C", "C", "Si", "Si", "Si", "Si", "Si", "C", "C", "C", "C", "C", "Si", "Si", "Si", "Si", "Si", "C", "C", "C", "C", "C", "Si", "Si", "Si", "Si", "Si", "C", "C", "C", "C", "C", "Si", "Si", "Si", "Si", "Si", "C", "C", "C", "C", "C", "Si", "Si", "Si", "Si", "Si", "C", "C", "C", "C", "C", "Si", "Si", "Si", "Si", "Si", "C", "C", "C", "C", "C", "Si", "Si", "Si", "Si", "Si", "C", "C", "C", "C", "C", "Si", "Si", "Si", "Si", "Si", "Fe", "Fe", "Fe", "Fe", "Fe", "Fe", "Si", "Si", "Si", "Si", "Si", "Si", "Si", "Si", "Si", "Si", "Si", "Si", "Fe", "Fe", "Fe", "Fe", "Fe", "Fe", "Si", "Si", "Si", "Si", "Si", "Si"], "cartesian_positions_angstrom": [[-0.973, 2.388, -15.922], [0.042, 5.957, -15.923], [1.35, 3.729, -15.92], [-2.246, 4.636, -15.918], [-5.848, 5.504, -15.894], [-3.524, 6.846, -15.891], [0.821, 1.96, -14.533], [-4.045, 5.061, -14.533], [-0.447, 4.166, -14.554], [-2.77, 2.859, -14.564], [3.122, 3.306, -14.477], [-1.728, 6.381, -14.479], [1.294, 3.737, -13.066], [-2.276, 4.584, -13.07], [-3.555, 6.829, -13.06], [-5.81, 5.526, -13.059], [-0.979, 2.469, -13.057], [0.113, 5.911, -13.046], [3.093, 3.383, -11.796], [-1.685, 6.317, -11.798], [0.006, 5.344, -10.466], [-1.522, 2.659, -10.457], [1.536, 2.671, -10.356], [-3.072, 5.323, -10.356], [-6.103, 5.356, -10.292], [-0.008, 3.567, -9.813], [-3.068, 3.539, -9.812], [-4.587, 6.232, -9.735], [3.088, 3.572, -9.716], [-1.514, 6.216, -9.718], [-0.006, 3.56, -7.895], [-3.072, 3.544, -7.894], [-4.603, 6.222, -7.845], [-1.534, 6.216, -7.859], [3.078, 3.556, -7.857], [1.534, 4.44, -7.258], [-1.54, 4.437, -7.258], [-4.605, 4.438, -7.252], [0.003, 1.786, -7.252], [-3.067, 7.109, -7.238], [0.002, 1.782, -5.352], [-4.608, 4.439, -5.352], [-3.071, 7.106, -5.346], [1.536, 4.441, -5.356], [-1.538, 4.438, -5.356], [1.54, 0.889, -4.725], [-3.073, 3.551, -4.724], [-1.534, 6.214, -4.725], [3.077, 3.556, -4.725], [0.001, 3.555, -4.724], [1.538, 0.888, -2.832], [-3.076, 3.552, -2.832], [-1.538, 6.215, -2.832], [3.076, 3.552, -2.832], [0.0, 3.552, -2.832], [-3.076, 5.327, -2.209], [-1.538, 2.664, -2.209], [0.0, 5.327, -2.209], [0.0, 0.0, -2.209], [1.538, 2.664, -2.209], [-3.076, 5.327, -0.315], [-1.538, 2.664, -0.315], [0.0, 5.327, -0.315], [0.0, 0.0, -0.315], [1.538, 2.664, -0.315], [1.538, 0.888, 0.315], [-3.076, 3.552, 0.315], [-1.538, 6.215, 0.315], [3.076, 3.552, 0.315], [0.0, 3.552, 0.315], [1.538, 0.888, 2.203], [-3.076, 3.552, 2.203], [-1.538, 6.215, 2.203], [3.076, 3.552, 2.203], [0.0, 3.552, 2.203], [0.0, 1.776, 2.826], [-4.614, 4.44, 2.826], [-3.076, 7.103, 2.826], [1.538, 4.44, 2.826], [-1.538, 4.44, 2.826], [0.001, 1.781, 4.734], [-4.613, 4.434, 4.711], [-3.079, 7.105, 4.711], [1.531, 4.434, 4.718], [-1.533, 4.436, 4.734], [1.545, 0.875, 5.339], [-3.078, 3.54, 5.334], [-1.545, 6.226, 5.339], [3.066, 3.554, 5.334], [0.009, 3.556, 5.406], [-3.077, 3.533, 7.214], [3.062, 3.557, 7.214], [-1.56, 6.238, 7.22], [-4.603, 6.182, 7.22], [0.005, 3.552, 7.347], [-0.028, 0.051, 7.838], [-3.044, 5.274, 7.838], [-1.557, 2.651, 7.872], [1.587, 2.596, 7.888], [-0.033, 5.4, 7.888], [-0.176, 0.35, 9.714], [-2.86, 4.994, 9.715], [-0.276, 5.864, 9.735], [1.866, 2.15, 9.735], [-1.551, 2.655, 9.777], [-4.595, 5.336, 11.072], [-2.288, 6.667, 11.069], [0.233, 2.195, 11.213], [-1.053, 4.428, 11.213], [-3.279, 3.147, 11.225], [2.625, 3.571, 11.225], [0.785, 4.001, 12.488], [2.066, 1.774, 12.506], [-0.5, 6.226, 12.505], [-0.229, 0.436, 12.534], [-2.808, 4.906, 12.534], [-1.523, 2.67, 12.593], [-1.524, 2.668, 14.904], [-2.807, 4.891, 14.879], [2.064, 1.78, 14.865], [0.783, 4.0, 14.858], [-0.496, 6.217, 14.866], [-0.238, 0.442, 14.878], [-1.011, 4.447, 16.307], [-2.291, 6.66, 16.298], [2.577, 3.552, 16.301], [-3.32, 3.113, 16.307], [-4.598, 5.33, 16.301], [0.272, 2.225, 16.301], [-1.522, 2.666, 17.709], [-2.804, 4.888, 17.721], [2.067, 1.778, 17.706], [0.783, 3.998, 17.706], [-0.5, 6.22, 17.72], [-0.244, 0.448, 17.705]]}}], "notes_on_the_results": {"notes": ["the search could add or remove atoms at the chemical potentials given, as if from a reservoir, and the interface energy includes what that gained; had the two crystals been their only source, with pure elements left over, the same cells would give 1.43 J/m², or less if those elements reacted in turn"]}, "run_times": ["structure search with the learned potential PET-MAD, 4 runs (111 to 182 atoms): 604 to 1,223 s each on 16 vCPUs (AMD EPYC, Intel Xeon).", "r²SCAN relaxation in our DFT code, 2 runs (135 to 182 atoms): 180 to 255 s each on 16 vCPUs (AMD EPYC, Intel Xeon).", "r²SCAN single point in our DFT code (182 atoms): 936 s on 16 vCPUs (AMD EPYC).", "r²SCAN single point in our DFT code (135 atoms): 214 s on 16 vCPUs (Intel Xeon)."]}